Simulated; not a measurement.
{"formula": "ScSeCl", "space_group": "Pmmn", "property": "spin–orbit splittings at the band edges", "method": {"name": "r²SCAN with spin–orbit coupling", "program": "dft", "known_error": "In our tests on 11 semiconductors with no atom heavier than tellurium, r²SCAN's split-off energies were typically 5% under the measured ones (in Carrier and Wei, arXiv:cond-mat/0403409), while its gaps are usually too narrow, and its spin splittings have had only one test against measurement (Sakano et al., arXiv:1205.3005)."}, "notes": ["The bands, and so the gap, were made self-consistent with spin–orbit coupling, with no atom moved.", "The crystal has an inversion, which with time reversal keeps every level twofold, so no band's spins are split.", "Coordinates of k are in the reciprocal axes of the conventional cell.", "The remaining notes are on the crystal's structure and ground state.", "The gap in r²SCAN+rVV10 is typically 20 to 30% too narrow, by our tests."], "structure": {"origin_choice": 2, "cell": {"a": 3.742, "b": 5.349, "c": 7.398}, "sites": [["Sc", "2a", 0.25, 0.25, 0.1445], ["Se", "2b", 0.25, 0.75, 0.118], ["Cl", "2b", 0.25, 0.75, 0.6303]], "relaxed_in": "r²SCAN+rVV10", "starting_structure": "a calculated one, made by putting other elements into a structure from the Materials Project or the Crystallography Open Database and relaxing it with the learned potential PET-OMat"}, "values": {"r²SCAN_gap_without_the_coupling_eV": 1.68, "r²SCAN_gap_with_the_coupling_eV": 1.65, "valence_top_at": "zone-boundary point k = (0, 0, 0.5)", "conduction_bottom_at": "near k = (0.5, 0.04, 0)", "valence_spin_splitting_meV": 0, "valence_spin_splitting_coefficient_α_eV_Å": 0, "conduction_spin_splitting_meV": 0, "conduction_spin_splitting_coefficient_α_eV_Å": 0}, "ground_state": {"method": "r²SCAN+rVV10", "program": "dft", "energy_above_hull_meV_per_atom": 13, "magnetic_order": "none"}, "notes_on_the_results": {"notes": ["Without the coupling, neither edge is a threefold level that lies clear of the other bands, so no split-off energy is given."]}, "run_times": {"this_property": ["r²SCAN single point, 2 runs (6 atoms): 8 s (72 k-points) and 11 s (240 k-points) on 4 vCPUs (Intel Xeon).", "r²SCAN single point with band energies, 3 runs (6 atoms, 72 k-points): from 5 s (bands at 8 k-points) to 12 s (bands at 102 k-points) on 4 vCPUs (Intel Xeon), summing to 27 s.", "r²SCAN+SOC single point with band energies (6 atoms, 72 k-points, with a search for the band edges over many further k-points): 5 s on 16 vCPUs (Intel Xeon).", "Together these used 4.4 vCPU-minutes."]}}